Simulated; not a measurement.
{"formula": "CoFeRh4S8", "space_group": "F-43m", "property": "vacancy", "of": {"defect": "Fe vacancy", "charge": 0}, "method": {"name": "r²SCAN supercell, relaxed in a fixed cell", "program": "dft", "known_error": "In 25 pure metals the vacancy's energy was 0.3 eV from the measured one on average and up to 1.1 eV off, and five vacancies other than O's in compounds with a gap were 0.2 to 1.1 eV too low; no alloy or metallic compound was checked, and of magnetic compounds only two oxides, whose O vacancies were 0.3 and 0.9 eV too high."}, "notes": ["It is in a ferrimagnetic supercell of 84 atoms that repeats every 12.1 Å.", "In the compound the chemical potential of Fe is at most its element's, and wherever it is lower, the vacancy costs less by as much.", "This functional tends to spread holes that may really be localised, with a distortion and a deep level, and no starting structure was made to localise a single one.", "Only the neutral defect was calculated, though in a crystal with a gap a charged one may cost less.", "The remaining notes are on the crystal's structure and ground state.", "r²SCAN's large moments can open a gap in a chalcogenide or pnictide of Fe, Co or Ni that is really a metal, as FeSe is, though a real gap may also be over twice as wide.", "r²SCAN can choose the wrong magnetic order, or give one to a crystal that really has none."], "caution": "The crystal's structure or ground state is in some doubt; see the notes after the results.", "structure": {"cell": {"a": 9.857}, "sites": [["Co", "4a", 0, 0, 0], ["Fe", "4c", 0.25, 0.25, 0.25], ["Rh", "16e", 0.625, 0.625, 0.625], ["S", "16e", 0.385, 0.385, 0.385], ["S", "16e", 0.8658, 0.8658, 0.8658]], "relaxed_in": "r²SCAN", "starting_structure": "a calculated one from the Alexandria database"}, "values": {"formation_energy_with_its_atom_put_in_its_element_eV": 1.29, "the_same_with_no_atom_moved_eV": 1.33, "element_as": "ferromagnetic bcc Fe (space group Im-3m)", "change_of_net_moment_muB": -2.0}, "ground_state": {"method": "r²SCAN", "program": "dft", "energy_above_hull_meV_per_atom": 0, "magnetic_order": "ferrimagnetic"}, "notes_on_the_results": {"notes": ["Relaxing moves the nearest atoms: 4 S by 0.02 Å outwards.", "The crystal's gap in r²SCAN is 0.21 eV, and the vacancy leaves 2.0 holes in the valence band or near it. Electrons or holes crowd the band of so small a cell, and an estimate of that, 0.08 eV, has been taken off the energy.", "A learned potential (PET-OMat) gave DFT its first guess, and found no other low minimum by pushing the atoms around this vacancy. Three further starting structures for DFT had a new bond between two of the vacancy's anions, or one anion moved into the empty site. Those gave no clearly lower form.", "The remaining notes are on the crystal's structure and ground state.", "A distortion to a lower symmetry strains the crystal by up to 0.2% and shifts atoms by up to 0.01 Å, which is averaged out in the structure that is given."]}, "run_times": {"this_property": ["The learned potential PET-OMat, relaxations of a supercell with a vacancy (83 atoms, 1 defect position): 52 s on 16 vCPUs (AMD EPYC).", "r²SCAN relaxation in a fixed cell, 5 runs (8 k-points, spin-polarised): from 2.5 min (84 atoms, 4 steps) to 8.2 min (83 atoms, 18 steps) on 16 vCPUs, summing to 21 min.", "r²SCAN single point, 6 runs (83 atoms, spin-polarised): from 97 s (8 k-points) to 5.6 min (3×3×3 k-mesh) on 16 vCPUs (AMD EPYC), summing to 17 min.", "r²SCAN single point, 2 runs (14 atoms, spin-polarised): 45 s (48 k-points) and 2.1 min (162 k-points) on 4 vCPUs (AMD EPYC).", "Together these used 11 vCPU-hours.", "Its runs, timed or not, include those on the perfect crystal, but not any shared ones behind its element's energy."]}}